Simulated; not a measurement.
{"series": "The ions of ZrH2X, in the gas", "what_changes": "the ligand X", "about": "These values are gathered from the members' own records, and the series may have further members that aren't given here. A pair of members is compared in the methods that have both. The methods disagree on it if two put it in opposite orders, each by more than any stated margin, and it's otherwise too close to tell if one is within that margin. Signs are counted likewise. A percentage is null where the mean size is within the margin. Agreement between methods doesn't show that they're right.", "quantities": [{"quantity": "the vertical ionisation energy, in eV", "methods_and_checks": ["Single points in PySCF, in a triple-zeta basis with diffuse functions (quadruple zeta for CCSD(T)), on ωB97X-D3(BJ) structures, with a shared spin–orbit shift and, unless the value is vertical, zero-point energy. A member may never have been made. The check that follows covers only the members that are marked as within it. On 24 measured vertical ionisation energies of transition metals' compounds (d⁰ and d¹⁰ halides and oxides, metallocenes and two carbonyls), ωB97M-V is off by a mean of 0.22 eV (2.3%), which passes the limit of 5% that was set beforehand, as do its trends."], "members": [{"member": "ZrCpH2 (X = Cp)", "ωB97M-V": 6.59, "PBE0-D3(BJ)": 6.6, "r²SCAN-D4": 6.64, "B2GP-PLYP-D3(BJ)": 6.57, "CCSD(T)": 6.62}, {"member": "ZrH3 (X = H)", "ωB97M-V": 7.65, "PBE0-D3(BJ)": 7.68, "r²SCAN-D4": 7.7, "B2GP-PLYP-D3(BJ)": 7.7, "CCSD(T)": 7.66}, {"member": "ZrH2F (X = F)", "ωB97M-V": 7.81, "PBE0-D3(BJ)": 7.86, "r²SCAN-D4": 7.84, "B2GP-PLYP-D3(BJ)": 7.86, "CCSD(T)": 7.83}, {"member": "ZrH2Cl (X = Cl)", "note": "ZrH2Cl keeps 1 imaginary mode, of up to 67i cm⁻¹, which pushing the atoms that way didn't remove.", "ωB97M-V": 7.89, "PBE0-D3(BJ)": 7.9, "r²SCAN-D4": 7.89, "B2GP-PLYP-D3(BJ)": 7.92, "CCSD(T)": 7.91}], "agreement": {"margin": 0.05, "all methods": {"on_each_member's_sign": {"agree": 4, "disagree": 0}, "on_each_pair's_order": {"agree": 5, "disagree": 0, "too_close_to_tell": 1}}, "PBE0-D3(BJ) against ωB97M-V": {"on_each_member's_sign": {"agree": 4, "disagree": 0}, "on_each_pair's_order": {"agree": 5, "disagree": 0, "too_close_to_tell": 1}, "mean_difference": 0.025, "mean_absolute_difference_as_percent_of_the_mean_size": 0.3, "mean_absolute_difference_in_changes_between_members_as_percent_of_their_mean_size": 3.4}, "r²SCAN-D4 against ωB97M-V": {"on_each_member's_sign": {"agree": 4, "disagree": 0}, "on_each_pair's_order": {"agree": 5, "disagree": 0, "too_close_to_tell": 1}, "mean_difference": 0.0325, "mean_absolute_difference_as_percent_of_the_mean_size": 0.4, "mean_absolute_difference_in_changes_between_members_as_percent_of_their_mean_size": 4.2}, "B2GP-PLYP-D3(BJ) against ωB97M-V": {"on_each_member's_sign": {"agree": 4, "disagree": 0}, "on_each_pair's_order": {"agree": 6, "disagree": 0}, "mean_difference": 0.0275, "mean_absolute_difference_as_percent_of_the_mean_size": 0.5, "mean_absolute_difference_in_changes_between_members_as_percent_of_their_mean_size": 5.7}, "CCSD(T) against ωB97M-V": {"on_each_member's_sign": {"agree": 4, "disagree": 0}, "on_each_pair's_order": {"agree": 6, "disagree": 0}, "mean_difference": 0.02, "mean_absolute_difference_as_percent_of_the_mean_size": 0.3, "mean_absolute_difference_in_changes_between_members_as_percent_of_their_mean_size": 1.5}}}, {"quantity": "the adiabatic ionisation energy, in eV", "methods_and_checks": ["Single points in PySCF, in a triple-zeta basis with diffuse functions (quadruple zeta for CCSD(T)), on ωB97X-D3(BJ) structures, with a shared spin–orbit shift and, unless the value is vertical, zero-point energy. A member may never have been made. Each ion has the lowest form that any start reached. Other isomers weren't searched for, and may lie lower. The check that follows covers only the members that are marked as within it. On 23 measured adiabatic ionisation energies of transition metals' compounds (small oxides, carbonyls, Cp compounds and three monofluorides), ωB97M-V is off by a mean of 0.22 eV (2.9%), which passes the limit of 5% that was set beforehand, as do its trends."], "members": [{"member": "ZrCpH2 (X = Cp)", "ωB97M-V": 6.3, "PBE0-D3(BJ)": 6.23, "r²SCAN-D4": 6.28, "B2GP-PLYP-D3(BJ)": 6.26, "CCSD(T)": 6.31}, {"member": "ZrH3 (X = H)", "ωB97M-V": 7.41, "PBE0-D3(BJ)": 7.46, "r²SCAN-D4": 7.51, "B2GP-PLYP-D3(BJ)": 7.44, "CCSD(T)": 7.42}, {"member": "ZrH2F (X = F)", "ωB97M-V": 7.51, "PBE0-D3(BJ)": 7.54, "r²SCAN-D4": 7.54, "B2GP-PLYP-D3(BJ)": 7.54, "CCSD(T)": 7.52}, {"member": "ZrH2Cl (X = Cl)", "note": "ZrH2Cl keeps 1 imaginary mode, of up to 67i cm⁻¹, which pushing the atoms that way didn't remove.", "ωB97M-V": 7.49, "PBE0-D3(BJ)": 7.48, "r²SCAN-D4": 7.48, "B2GP-PLYP-D3(BJ)": 7.49, "CCSD(T)": 7.49}], "agreement": {"margin": 0.05, "all methods": {"on_each_member's_sign": {"agree": 4, "disagree": 0}, "on_each_pair's_order": {"agree": 3, "disagree": 0, "too_close_to_tell": 3}}, "PBE0-D3(BJ) against ωB97M-V": {"on_each_member's_sign": {"agree": 4, "disagree": 0}, "on_each_pair's_order": {"agree": 4, "disagree": 0, "too_close_to_tell": 2}, "mean_difference": 0.0, "mean_absolute_difference_as_percent_of_the_mean_size": 0.6, "mean_absolute_difference_in_changes_between_members_as_percent_of_their_mean_size": 10.8}, "r²SCAN-D4 against ωB97M-V": {"on_each_member's_sign": {"agree": 4, "disagree": 0}, "on_each_pair's_order": {"agree": 3, "disagree": 0, "too_close_to_tell": 3}, "mean_difference": 0.025, "mean_absolute_difference_as_percent_of_the_mean_size": 0.6, "mean_absolute_difference_in_changes_between_members_as_percent_of_their_mean_size": 10.8}, "B2GP-PLYP-D3(BJ) against ωB97M-V": {"on_each_member's_sign": {"agree": 4, "disagree": 0}, "on_each_pair's_order": {"agree": 4, "disagree": 0, "too_close_to_tell": 2}, "mean_difference": 0.005, "mean_absolute_difference_as_percent_of_the_mean_size": 0.3, "mean_absolute_difference_in_changes_between_members_as_percent_of_their_mean_size": 6.5}, "CCSD(T) against ωB97M-V": {"on_each_member's_sign": {"agree": 4, "disagree": 0}, "on_each_pair's_order": {"agree": 5, "disagree": 0, "too_close_to_tell": 1}, "mean_difference": 0.0075, "mean_absolute_difference_as_percent_of_the_mean_size": 0.1, "mean_absolute_difference_in_changes_between_members_as_percent_of_their_mean_size": 0.8}}}, {"quantity": "the adiabatic electron affinity, in eV", "methods_and_checks": ["Single points in PySCF, in a triple-zeta basis with diffuse functions (quadruple zeta for CCSD(T)), on ωB97X-D3(BJ) structures, with a shared spin–orbit shift and, unless the value is vertical, zero-point energy. A member may never have been made. Each ion has the lowest form that any start reached. Other isomers weren't searched for, and may lie lower. The check that follows covers only the members that are marked as within it. On 36 measured adiabatic electron affinities of transition metals' compounds (mostly oxides and carbonyls, with only two halides), ωB97M-V is off by a mean of 0.20 eV (9.8%), which passes the limit of 12% that was set beforehand, as do its trends."], "members": [{"member": "ZrCpH2 (X = Cp)", "ωB97M-V": 0.65, "PBE0-D3(BJ)": 0.72, "r²SCAN-D4": 0.77, "B2GP-PLYP-D3(BJ)": 0.6, "CCSD(T)": 0.68}, {"member": "ZrH3 (X = H)", "note": "It's within the check. The singlet of ZrH3⁻ lies too close to its triplet to be sure of its spin.", "ωB97M-V": 0.72, "PBE0-D3(BJ)": 0.78, "r²SCAN-D4": 0.82, "B2GP-PLYP-D3(BJ)": 0.63, "CCSD(T)": 0.71}, {"member": "ZrH2F (X = F)", "note": "The methods disagree on the spin of ZrH2F⁻: the singlet is lower in B2GP-PLYP-D3(BJ), by up to 0.04 eV. The relaxed ZrH2F⁻ is taken as the triplet in every method.", "ωB97M-V": 0.75, "PBE0-D3(BJ)": 0.82, "r²SCAN-D4": 0.83, "B2GP-PLYP-D3(BJ)": 0.67, "CCSD(T)": 0.74}, {"member": "ZrH2Cl (X = Cl)", "note": "ZrH2Cl keeps 1 imaginary mode, of up to 67i cm⁻¹, which pushing the atoms that way didn't remove. The singlet of ZrH2Cl⁻ lies too close to its triplet to be sure of its spin.", "ωB97M-V": 1.06, "PBE0-D3(BJ)": 1.11, "r²SCAN-D4": 1.14, "B2GP-PLYP-D3(BJ)": 0.97, "CCSD(T)": 1.03}], "agreement": {"margin": 0.05, "all methods": {"on_each_member's_sign": {"agree": 4, "disagree": 0}, "on_each_pair's_order": {"agree": 4, "disagree": 0, "too_close_to_tell": 2}}, "PBE0-D3(BJ) against ωB97M-V": {"on_each_member's_sign": {"agree": 4, "disagree": 0}, "on_each_pair's_order": {"agree": 5, "disagree": 0, "too_close_to_tell": 1}, "mean_difference": 0.0625, "mean_absolute_difference_as_percent_of_the_mean_size": 7.9, "mean_absolute_difference_in_changes_between_members_as_percent_of_their_mean_size": 5.6}, "r²SCAN-D4 against ωB97M-V": {"on_each_member's_sign": {"agree": 4, "disagree": 0}, "on_each_pair's_order": {"agree": 4, "disagree": 0, "too_close_to_tell": 2}, "mean_difference": 0.095, "mean_absolute_difference_as_percent_of_the_mean_size": 11.9, "mean_absolute_difference_in_changes_between_members_as_percent_of_their_mean_size": 11.1}, "B2GP-PLYP-D3(BJ) against ωB97M-V": {"on_each_member's_sign": {"agree": 4, "disagree": 0}, "on_each_pair's_order": {"agree": 4, "disagree": 0, "too_close_to_tell": 2}, "mean_difference": -0.0775, "mean_absolute_difference_as_percent_of_the_mean_size": 9.7, "mean_absolute_difference_in_changes_between_members_as_percent_of_their_mean_size": 10.3}, "CCSD(T) against ωB97M-V": {"on_each_member's_sign": {"agree": 4, "disagree": 0}, "on_each_pair's_order": {"agree": 4, "disagree": 0, "too_close_to_tell": 2}, "mean_difference": -0.005, "mean_absolute_difference_as_percent_of_the_mean_size": 2.5, "mean_absolute_difference_in_changes_between_members_as_percent_of_their_mean_size": 14.3}}}, {"quantity": "the peak of the total cross section for ionisation by electrons, in Å²", "methods_and_checks": ["The binary-encounter-Bethe (BEB) model, on PySCF's Hartree–Fock orbitals with its threshold moved to DFT's ionisation energy, or on G₀W₀'s levels from ωB97X-D3(BJ). Both have core potentials beyond Ne. On 1 measured peak cross section of a transition metal's compound, BEB on Hartree–Fock's levels is off by 0.30 Å² (2.0%), but that is too few to judge."], "members": [{"member": "ZrCpH2 (X = Cp)", "BEB on Hartree–Fock's levels": 16.5, "BEB on G₀W₀'s levels": 18.5}, {"member": "ZrH3 (X = H)", "BEB on Hartree–Fock's levels": 6.81, "BEB on G₀W₀'s levels": 7.32}, {"member": "ZrH2F (X = F)", "BEB on Hartree–Fock's levels": 6.48, "BEB on G₀W₀'s levels": 7.26}, {"member": "ZrH2Cl (X = Cl)", "note": "ZrH2Cl keeps 1 imaginary mode, of up to 67i cm⁻¹, which pushing the atoms that way didn't remove.", "BEB on Hartree–Fock's levels": 8.87, "BEB on G₀W₀'s levels": 9.74}], "agreement": {"BEB on G₀W₀'s levels against BEB on Hartree–Fock's levels": {"on_each_member's_sign": {"agree": 4, "disagree": 0}, "on_each_pair's_order": {"agree": 6, "disagree": 0}, "mean_difference": 1.04, "mean_absolute_difference_as_percent_of_the_mean_size": 10.8, "mean_absolute_difference_in_changes_between_members_as_percent_of_their_mean_size": 14.2}}}, {"quantity": "the mean static electronic polarisability, in Å³", "methods_and_checks": ["ωB97M-V without its VV10 term, in PySCF, with all electrons in x2c-TZVPPall and diffuse functions. The polarisability is the electronic part alone, from the dipole in small static fields. The check that follows covers only the members that are marked as within it. On 16 measured polarisabilities (of hydrides, halides, three metallocenes and OsO4), ωB97M-V is off by a mean of 0.31 Å³ (3.6%), which passes the limit of 6% that was set beforehand, as do its trends."], "members": [{"member": "ZrCpH2 (X = Cp)", "ωB97M-V": 15.7}, {"member": "ZrH3 (X = H)", "ωB97M-V": 9.11}, {"member": "ZrH2F (X = F)", "ωB97M-V": 8.47}, {"member": "ZrH2Cl (X = Cl)", "note": "ZrH2Cl keeps 1 imaginary mode, of up to 67i cm⁻¹, which pushing the atoms that way didn't remove.", "ωB97M-V": 10.3}]}]}